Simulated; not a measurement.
{"formula": "Rb2SnBr2Cl4", "space_group": "I4/mmm", "property": "Bader charges", "method": {"name": "r²SCAN+rVV10, with Bader's analysis of the density", "program": "our DFT code", "known_error": "In our tests on over 100 crystals, our DFT code's and VASP's mean charges of an element differed by 0.01 e in the median, and by about 0.3 e at most, in perchlorates, where our DFT code's match a calculation with all the electrons."}, "notes": ["A Bader charge is not an oxidation state: in a salt it's usually smaller, and in an alloy it also counts how the atoms share the space.", "Our own script averages the atoms' charges, and gives any maximum of the density on a bond between two like atoms of a non-metal or metalloid to those atoms.", "The values leave out spin–orbit coupling.", "The remaining notes are on the crystal's structure and ground state.", "The gap of a halide in r²SCAN+rVV10 is typically 25 to 35% too narrow, by our tests."], "structure": {"cell": {"a": 7.228, "c": 10.226}, "sites": [["Rb", "4d", 0, 0.5, 0.25], ["Sn", "2a", 0, 0, 0], ["Br", "4e", 0, 0, 0.2538], ["Cl", "8h", 0.2399, 0.2399, 0]], "relaxed_in": "r²SCAN+rVV10", "starting_structure": "a calculated one from the Alexandria database"}, "values": {"mean_charges_e": {"Rb": 0.88, "Sn": 2.02, "Br": -0.58, "Cl": -0.66}, "mean_basin_volumes_Å3": {"Rb": 28.1, "Sn": 12.9, "Br": 35.9, "Cl": 31.5}}, "ground_state": {"method": "r²SCAN+rVV10", "program": "our DFT code", "energy_above_hull_meV_per_atom": 5, "magnetic_order": "none"}, "run_times": {"this_property": ["Our DFT code, r²SCAN+rVV10 single point with Bader charges (9 atoms, 5×5×5 k-mesh): 22 s on 4 vCPUs (Intel Xeon)."]}}